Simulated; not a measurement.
{"series": "Ru in the voids of amorphous alloys that are about half Co", "what_changes": "the other metal", "about": "These values are gathered from the members' own records, and the series may have further members that aren't given here. A pair of members is compared in the methods that have both. The methods disagree on it if two put it in opposite orders, each by more than any stated margin, and it's otherwise too close to tell if one is within that margin. Signs are counted likewise. A percentage is null where the mean size is within the margin. Agreement between methods doesn't show that they're right.", "quantities": [{"quantity": "the mean solution energy of an extra atom that was put into a void, against its element, in eV", "methods_and_checks": ["Plane-wave PAW DFT, on paths that a learned potential proposed, in cells of 100 to 120 atoms that learned potentials quenched. The other methods are single points on them, and PBEsol's and RPBE's are scaled to their own volumes. This missed its check. In 16 scored cases in glasses of metals alone, the main method's mean barrier was on average 48% from the measured activation energy of diffusion (Hahn et al., 1987; Dörner and Mehrer, 1991; Sharma et al., 1994; Faupel et al., 2003; Rigoni et al., 2024), and too low in all, where our mark was 20%. So these single hops' barriers and rates shouldn't be taken for those of long-range diffusion. Changes between guests in one glass were off by a mean of 0.18 eV, or 65% of their measured size, and 8 of the 8 over 0.3 eV had the right sign. Ag's mean barrier in CuZr was 32% over a doubtful measurement that we had set aside beforehand. No solution energy was checked. Sites differ, so in nitrides and carbides a case's mean solution energy has a standard error of about 0.24 eV (34% of its typical size), and its mean barrier one of 0.23 eV (18%). In other hosts those are 0.16 eV (26%) and 0.18 eV (16%)."], "members": [{"member": "amorphous Co₅₀Ti₅₀"}, {"member": "amorphous Co₅₀Zr₅₀"}, {"member": "amorphous Co₅₀Ta₅₀"}, {"member": "amorphous Co₅₅W₄₅"}]}, {"quantity": "the mean barrier of the lowest single hop that was found from where it came to rest, in eV", "methods_and_checks": ["Plane-wave PAW DFT, on paths that a learned potential proposed, in cells of 100 to 120 atoms that learned potentials quenched. The other methods are single points on them, and PBEsol's and RPBE's are scaled to their own volumes. This missed its check. In 16 scored cases in glasses of metals alone, the main method's mean barrier was on average 48% from the measured activation energy of diffusion (Hahn et al., 1987; Dörner and Mehrer, 1991; Sharma et al., 1994; Faupel et al., 2003; Rigoni et al., 2024), and too low in all, where our mark was 20%. So these single hops' barriers and rates shouldn't be taken for those of long-range diffusion. Changes between guests in one glass were off by a mean of 0.18 eV, or 65% of their measured size, and 8 of the 8 over 0.3 eV had the right sign. Ag's mean barrier in CuZr was 32% over a doubtful measurement that we had set aside beforehand. No solution energy was checked. Sites differ, so in nitrides and carbides a case's mean solution energy has a standard error of about 0.24 eV (34% of its typical size), and its mean barrier one of 0.23 eV (18%). In other hosts those are 0.16 eV (26%) and 0.18 eV (16%)."]}, {"quantity": "the mean energy at that hop's top, against the guest's element, in eV", "methods_and_checks": ["Plane-wave PAW DFT, on paths that a learned potential proposed, in cells of 100 to 120 atoms that learned potentials quenched. The other methods are single points on them, and PBEsol's and RPBE's are scaled to their own volumes. This missed its check. In 16 scored cases in glasses of metals alone, the main method's mean barrier was on average 48% from the measured activation energy of diffusion (Hahn et al., 1987; Dörner and Mehrer, 1991; Sharma et al., 1994; Faupel et al., 2003; Rigoni et al., 2024), and too low in all, where our mark was 20%. So these single hops' barriers and rates shouldn't be taken for those of long-range diffusion. Changes between guests in one glass were off by a mean of 0.18 eV, or 65% of their measured size, and 8 of the 8 over 0.3 eV had the right sign. Ag's mean barrier in CuZr was 32% over a doubtful measurement that we had set aside beforehand. No solution energy was checked. Sites differ, so in nitrides and carbides a case's mean solution energy has a standard error of about 0.24 eV (34% of its typical size), and its mean barrier one of 0.23 eV (18%). In other hosts those are 0.16 eV (26%) and 0.18 eV (16%)."], "members": [{"member": "amorphous Co₅₀Ti₅₀"}, {"member": "amorphous Co₅₀Zr₅₀"}, {"member": "amorphous Co₅₀Ta₅₀"}, {"member": "amorphous Co₅₅W₄₅"}]}]}